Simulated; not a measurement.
{"material": "Zr(0001) on BaF₂(110) (fluorite structure)", "family": "metal films on oxides and halides", "design": {"metal": "Zr(0001)", "substrate": "BaF2(110)"}, "interface": "Zr(0001) on BaF₂(110) (fluorite structure)", "metal_structure": "hcp", "model": "A clean film on a clean face, at 0 K. It is strained to a common cell with at least six of its atoms to a layer, and never to a smaller one or a multiple of that, even where the two lattices match, so it usually meets the face at many different sites. The work of adhesion is the work to part them, or twice the metal's surface energy if that is less. The contact angle follows from it by the Young–Dupré equation.", "method": "r²SCAN+rVV10 with PAW at 450 eV, in the DFT code. The learned potential PET-MAD searched for the face's reconstruction and the film's placing, and DFT relaxed the lowest that it found, with the ceramic's lower half held and the film's outer layers rigid. There is no dipole correction. Each material's crystal and surface energy, and an insulator's band edges, were calculated once beforehand, and aren't among this design's timed runs.", "check_against_measurements": {"summary": "The work of adhesion was compared with published wetting, mostly read at second hand (Harding 1970, Ogino 1973, Li 1992, Gladkikh 2015, and others). Nearly all is of liquid drops, whose works were divided by 0.78, the median ratio of the liquids' measured tensions to the calculated surface energies. On 46 pairs, changes were 0.73 J/m² off, against 0.84 for predicting none, but changes of substrate alone were no better than predicting none, and Fe, Co and Ni on silica came out about 1 J/m² too low. So the least change is supported only for a change of metal. A single contact angle, fitted to all pairs, does better, at 0.60. Pairs that reacted in the laboratory were left out, though some are allowed here, such as Ti on MgO. The angle was not scored, and the height and the barrier are unchecked. Three pairs that were found later, on Y₂O₃ and BaTiO₃, were missed by 0.4 to 0.6 J/m², and leave those figures nearly as they are. Only 16 of the listed crystals were compared, so the rest are unchecked, as are films of Sb, Bi and compounds.", "properties": {"work of adhesion": {"bar": "missed, with an error in a change of 0.73 J/m² where at most 0.45 was allowed, and 73% of signs right where 80% were needed", "least_change_taken_as_resolved": "0.8 J/m²"}}, "failed": {"a work of adhesion's change between two substrates": "an error in a change of 0.68 J/m², against a bar of 0.45 and 0.60 for predicting no change"}}, "work_of_adhesion_J_per_m2": 0.89, "work_to_part_J_per_m2": 0.89, "work_to_part_before_sides_relax_J_per_m2": 1.81, "work_to_part_by_PET_MAD_J_per_m2": 0.78, "given_back_as_sides_relax_J_per_m2": {"film": 0.24, "ceramic": 0.67}, "contact_angle_degrees": 123, "metal_surface_energy_J_per_m2": 1.95, "ceramic_surface_energy_mean_of_both_faces_J_per_m2": 0.6, "first_layer_above_highest_ceramic_atom_angstrom": 2.38, "first_layer_to_nearest_ceramic_atom": {"Zr–F": {"least_angstrom": 2.11, "mean_angstrom": 3.15, "film_atoms": 12, "film_atoms_near_the_least": 6, "near_means_within_angstrom": 0.35}, "Zr–Ba": {"least_angstrom": 3.53, "mean_angstrom": 3.77, "film_atoms": 12, "film_atoms_near_the_least": 8, "near_means_within_angstrom": 0.35}}, "in_the_top_angstrom_of_a_cell_of_the_bare_face": "2 F and 1 Ba", "area_angstrom2": 107.4, "film_principal_strains": [0.0372, -0.0472], "angle_as_laid_between_film_shortest_in_plane_bond_and_face_shortest_repeat_degrees": 27.9, "k_mesh": [4, 2, 1], "electron_barrier_with_HSE06_edges_eV": 2.24, "ceramic_HSE06_gap_on_its_mesh_eV": 8.87, "barrier_range_over_the_middle_atoms_eV": 0.96, "barrier_definition": "The bulk's HSE06 conduction edge, lined up on the electrostatic potential at the slab's middle atoms, less the slab's r²SCAN+rVV10 Fermi level. The range is the span of those atoms' line-ups. That span is between single sites of a thin, relaxed slab, and isn't the mean's error. In 173 test designs the innermost atoms alone moved the mean by at most about 0.25 eV.", "bulk_HSE06_and_r2SCAN_edges_seconds_on_16_CPUs": 5, "structure_relaxed_by_PET_MAD": {"cell_angstrom": [[0.0, 6.162, 0.0], [-17.427, 0.0, 0.0], [0.0, 0.0, 28.281]], "elements": ["F", "F", "F", "F", "Ba", "Ba", "Ba", "Ba", "F", "F", "F", "F", "F", "F", "F", "F", "Ba", "Ba", "Ba", "Ba", "F", "F", "F", "F", "F", "F", "F", "F", "Ba", "Ba", "Ba", "Ba", "F", "F", "F", "F", "F", "F", "F", "F", "Ba", "Ba", "Ba", "Ba", "F", "F", "F", "F", "Zr", "Zr", "Zr", "Zr", "Zr", "Zr", "Zr", "Zr", "Zr", "Zr", "Zr", "Zr", "Zr", "Zr", "Zr", "Zr", "Zr", "Zr", "Zr", "Zr", "Zr", "Zr", "Zr", "Zr", "Zr", "Zr", "Zr", "Zr", "Zr", "Zr", "Zr", "Zr", "Zr", "Zr", "Zr", "Zr", "Zr", "Zr", "Zr", "Zr", "Zr", "Zr", "Zr", "Zr", "Zr", "Zr", "Zr", "Zr"], "positions_angstrom": [[-10.891, 1.425, 5.513], [-6.535, 1.425, 5.513], [-2.178, 1.425, 5.513], [-15.248, 1.425, 5.513], [-13.071, 0.0, 5.547], [-8.714, 0.0, 5.547], [-4.357, 0.0, 5.547], [-0.001, 0.0, 5.547], [-10.89, 4.732, 5.5], [-6.533, 4.732, 5.5], [-2.176, 4.732, 5.5], [-15.247, 4.732, 5.5], [-13.07, 4.621, 7.596], [-8.714, 4.621, 7.596], [-4.357, 4.621, 7.596], [0.0, 4.621, 7.596], [-10.892, 3.081, 7.596], [-6.535, 3.081, 7.596], [-2.178, 3.081, 7.596], [-15.249, 3.081, 7.596], [-13.07, 1.54, 7.596], [-8.714, 1.54, 7.596], [-4.357, 1.54, 7.596], [0.0, 1.54, 7.596], [-10.876, 1.4, 9.891], [-6.635, 1.442, 9.743], [-1.975, 1.598, 9.908], [-15.292, 1.518, 9.792], [-13.089, -0.075, 9.768], [-8.701, -0.044, 9.756], [-4.371, 0.068, 9.771], [0.008, 0.036, 9.758], [-10.697, 4.568, 9.92], [-6.568, 4.628, 9.802], [-2.172, 4.747, 9.899], [-15.349, 4.715, 9.752], [-13.007, 3.503, 10.759], [-8.674, 4.215, 12.673], [-5.384, 5.373, 12.389], [0.12, 4.881, 12.459], [-10.886, 2.925, 11.948], [-6.516, 2.965, 11.8], [-2.165, 3.213, 11.961], [-15.226, 3.169, 11.796], [-14.14, 0.715, 12.378], [-8.58, 1.227, 12.456], [-4.289, 2.545, 10.833], [-17.378, 1.897, 12.655], [-8.421, 4.024, 14.837], [-8.423, 7.122, 14.635], [-11.494, 5.356, 15.147], [-14.195, 3.722, 15.274], [-11.33, 8.452, 15.394], [-14.157, 6.79, 14.489], [-17.153, 5.137, 14.638], [-20.038, 3.797, 15.412], [-17.137, 8.224, 14.826], [-20.199, 6.892, 15.152], [-5.435, 5.463, 14.502], [-5.478, 8.514, 15.284], [-6.728, 3.87, 17.576], [-6.783, 6.847, 17.475], [-9.662, 5.458, 17.477], [-12.458, 3.854, 17.726], [-9.48, 8.494, 17.59], [-12.653, 6.878, 17.52], [-15.485, 5.392, 17.473], [-18.179, 3.742, 17.595], [-15.441, 8.368, 17.573], [-18.373, 6.779, 17.475], [-21.37, 5.37, 17.52], [-21.165, 8.392, 17.73], [-8.448, 3.812, 20.212], [-8.448, 6.892, 20.212], [-11.353, 5.352, 20.212], [-14.257, 3.812, 20.212], [-11.353, 8.433, 20.212], [-14.257, 6.892, 20.212], [-17.162, 5.352, 20.212], [-20.066, 3.812, 20.212], [-17.162, 8.433, 20.212], [-20.066, 6.892, 20.212], [-5.544, 5.352, 20.212], [-5.544, 8.433, 20.212], [-6.512, 3.812, 22.781], [-6.512, 6.892, 22.781], [-9.416, 5.352, 22.781], [-12.321, 3.812, 22.781], [-9.416, 8.433, 22.781], [-12.321, 6.892, 22.781], [-15.225, 5.352, 22.781], [-18.13, 3.812, 22.781], [-15.225, 8.433, 22.781], [-18.13, 6.892, 22.781], [-21.034, 5.352, 22.781], [-21.034, 8.433, 22.781]]}, "structure_relaxed_by_DFT": {"cell_angstrom": [[0.0, 6.162, 0.0], [-17.427, 0.0, 0.0], [0.0, 0.0, 28.281]], "elements": ["F", "F", "F", "F", "Ba", "Ba", "Ba", "Ba", "F", "F", "F", "F", "F", "F", "F", "F", "Ba", "Ba", "Ba", "Ba", "F", "F", "F", "F", "F", "F", "F", "F", "Ba", "Ba", "Ba", "Ba", "F", "F", "F", "F", "F", "F", "F", "F", "Ba", "Ba", "Ba", "Ba", "F", "F", "F", "F", "Zr", "Zr", "Zr", "Zr", "Zr", "Zr", "Zr", "Zr", "Zr", "Zr", "Zr", "Zr", "Zr", "Zr", "Zr", "Zr", "Zr", "Zr", "Zr", "Zr", "Zr", "Zr", "Zr", "Zr", "Zr", "Zr", "Zr", "Zr", "Zr", "Zr", "Zr", "Zr", "Zr", "Zr", "Zr", "Zr", "Zr", "Zr", "Zr", "Zr", "Zr", "Zr", "Zr", "Zr", "Zr", "Zr", "Zr", "Zr"], "positions_angstrom": [[-10.891, 1.425, 5.513], [-6.535, 1.425, 5.513], [-2.178, 1.425, 5.513], [-15.248, 1.425, 5.513], [-13.071, 0.0, 5.547], [-8.714, 0.0, 5.547], [-4.357, 0.0, 5.547], [-0.001, 0.0, 5.547], [-10.89, 4.732, 5.5], [-6.533, 4.732, 5.5], [-2.176, 4.732, 5.5], [-15.247, 4.732, 5.5], [-13.07, 4.621, 7.596], [-8.714, 4.621, 7.596], [-4.357, 4.621, 7.596], [0.0, 4.621, 7.596], [-10.892, 3.081, 7.596], [-6.535, 3.081, 7.596], [-2.178, 3.081, 7.596], [-15.249, 3.081, 7.596], [-13.07, 1.54, 7.596], [-8.714, 1.54, 7.596], [-4.357, 1.54, 7.596], [0.0, 1.54, 7.596], [-10.822, 1.394, 9.797], [-6.603, 1.437, 9.708], [-1.987, 1.514, 9.827], [-15.275, 1.525, 9.73], [-13.064, -0.063, 9.771], [-8.654, -0.047, 9.822], [-4.348, 0.056, 9.772], [0.06, 0.038, 9.826], [-10.7, 4.639, 9.838], [-6.559, 4.625, 9.736], [-2.111, 4.754, 9.803], [-15.317, 4.715, 9.717], [-12.951, 3.36, 10.486], [-8.606, 4.255, 12.432], [-5.658, 5.61, 12.271], [0.14, 4.772, 12.33], [-10.836, 2.977, 11.812], [-6.369, 2.985, 11.754], [-2.119, 3.165, 11.814], [-15.075, 3.156, 11.754], [-14.382, 0.513, 12.266], [-8.576, 1.36, 12.329], [-4.238, 2.748, 10.518], [-17.315, 1.877, 12.421], [-8.445, 4.186, 14.617], [-8.492, 7.221, 14.484], [-11.515, 5.321, 15.008], [-14.306, 3.559, 15.173], [-11.476, 8.39, 15.212], [-14.334, 6.624, 14.373], [-17.212, 5.06, 14.485], [-20.186, 3.871, 15.214], [-17.167, 8.093, 14.607], [-20.219, 6.942, 15.008], [-5.618, 5.655, 14.378], [-5.593, 8.719, 15.173], [-6.869, 4.002, 17.401], [-6.844, 6.943, 17.327], [-9.687, 5.57, 17.321], [-12.488, 3.866, 17.536], [-9.479, 8.61, 17.352], [-12.782, 6.898, 17.324], [-15.558, 5.325, 17.327], [-18.193, 3.659, 17.355], [-15.582, 8.265, 17.396], [-18.398, 6.702, 17.326], [-21.492, 5.364, 17.326], [-21.205, 8.396, 17.534], [-8.441, 3.82, 20.029], [-8.441, 6.9, 20.029], [-11.346, 5.36, 20.029], [-14.25, 3.82, 20.029], [-11.346, 8.441, 20.029], [-14.25, 6.9, 20.029], [-17.155, 5.36, 20.029], [-20.059, 3.82, 20.029], [-17.155, 8.441, 20.029], [-20.059, 6.9, 20.029], [-5.536, 5.36, 20.029], [-5.536, 8.441, 20.029], [-6.505, 3.82, 22.598], [-6.505, 6.901, 22.598], [-9.409, 5.36, 22.598], [-12.314, 3.82, 22.598], [-9.409, 8.441, 22.598], [-12.314, 6.901, 22.598], [-15.218, 5.36, 22.598], [-18.123, 3.82, 22.598], [-15.218, 8.441, 22.598], [-18.123, 6.901, 22.598], [-21.028, 5.36, 22.598], [-21.028, 8.441, 22.598]]}, "notes_on_the_results": {"warnings": ["The ceramic's top, from which the height is taken, is at its highest F, and 0.53 Å above the bare face's. Of the atoms in its outer 1 Å, 6 of 8 F have risen by 0.36 to 0.53 Å and 2 of 8 F have sunk by 1.39 to 1.42 Å. The rest have kept their heights within 0.1 Å."]}, "run_times": ["search of a film's placings with PET-MAD (96 atoms): 88 s on 16 vCPUs (AMD EPYC).", "r²SCAN+rVV10 relaxation of a slab, 5 runs (48 to 96 atoms): 74 to 902 s each on 16 vCPUs (AMD EPYC, Intel Xeon).", "r²SCAN+rVV10 levels of a slab (96 atoms): 116 s on 16 vCPUs (Intel Xeon)."]}